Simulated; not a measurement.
{"subject": "a clean grain boundary", "material": "Ag (fcc)", "boundary": "Σ7 (111) twist boundary", "method": "Plane-wave PAW DFT in our DFT code, at 0 K, without vibrations or spin–orbit coupling. The cell is a periodic bicrystal of 91 atoms, with two equivalent boundaries about 16 Å apart. r²SCAN relaxed its atoms (to 0.01 eV/Å, from a shaken start in place of the program's test for saddles) and its third vector, with the other two held at r²SCAN's bulk lattice. The boundary's energy is the bicrystal's excess over the perfect crystal, on the same k-points in the plane. The work of separation is the energy to part one boundary into two faces in the same repeat, so it has no plastic work and no larger reconstruction. The faces are as the cut leaves them, and may keep part of the boundary. r²SCAN relaxed the faces on a coarser mesh, and their energy is on the bicrystal's. The values in PBEsol and RPBE are single points on r²SCAN's structures, scaled evenly to each method's own bulk volume. The bicrystal's mesh has 72 k-points, a Gaussian smearing of 0.15 eV is extrapolated to none, and the smooth cutoff's middle is 450 eV in r²SCAN, 450 eV in PBEsol and 450 eV in RPBE. The search for lower electronic states was on for these energies.", "search": "Potentials only proposed the structures. 1,300 trials, many with annealing, varied the grains' slide and the boundary's number of atoms, in repeats of up to 2 coincidence cells. Most ran on the learned potential NEP89, and the learned potential PET-MAD ranked the best. The first two searches, which were independent, ended on the same energy. r²SCAN relaxed 4 candidates, and this is the lowest that ended soundly, or the simplest within 0.003 J/m² plus 0.7% of it. The cut is the weakest that the potential found among 85 flat and wavy ones.", "lab_check": "This sort missed its lab check, of clean boundaries in metals. The median of three of our higher-energy boundaries stood for a polycrystal. The energies were measured hot, and ours are at 0 K. Works of separation are unchecked.", "our_tests": "These are of samples from all our crystals. Of 62 boundaries searched again, about three times as long and from other seeds, 4 fell by 3 to 5% in energy and no other by over 1%. In 30, grains 1.7 times as thick changed the energy by 1.3% on average (at most 6.5%), and the excess volume by 0.03 Å (10% of its mean). Relaxing 13 again, with no symmetry and the program's own tolerances and test for saddles, left 12 within 0.5%, while one grain of the other transformed. On six, VASP's r²SCAN was within 3% of our DFT code's in the work of separation, and in the energy within 4%, or 0.003 J/m² for a twin of 0.02.", "doubts": ["Some of these results are doubtful; see the notes after them."], "geometry": {"disorientation_deg": 38.2, "lower_grain's_directions": {"x": "[3-2-1]", "y": "[14-5]"}, "r²SCAN_lattice_constants_A": [4.105, 4.105, 4.105], "in_series": ["twist on (111), at 38.2° (the twist angle)"]}, "boundary_energy_J_m2": {"r²SCAN": 0.211, "PBEsol": 0.256, "RPBE": 0.172}, "work_of_separation_J_m2": {"r²SCAN": 1.63, "PBEsol": 1.78, "RPBE": 0.94}, "agreement": "The methods agree on the sign of the boundary's energy, and span 40% of r²SCAN's value. The methods agree on the sign of the work of separation, and span 52% of r²SCAN's value.", "r²SCAN_plain_faces": {"about": "r²SCAN relaxed the perfect crystal's slab, 14 Å thick or more and in its smallest repeat, at the flat cut on this plane that the potential found weakest. Where the grains' planes differ, it's the mean of their two slabs. The work to those faces is the work of that cleaving less the boundary's energy.", "work_of_cleaving_the_perfect_crystal_J_m2": 1.84, "work_of_separation_to_those_faces_J_m2": 1.63}, "r²SCAN_form": {"about": "A bond joins atoms within 3.5 Å. An atom is disturbed if its nearest shells, of twelve or more atoms, lie, as a root mean square, over a tenth of the shortest bond from their places in either grain. A hole's radius is the distance from its middle to the nearest nucleus. Counts are for one boundary.", "excess_volume_A3_per_A2": 0.15, "repeat_in_coincidence_cells": 1, "repeat's_area_A2": 51.1, "the_boundary's_plane_is": "no mirror or glide plane", "disturbed_atoms_per_nm2": 27.4, "net_bonds_missing_per_nm2": 7.8, "bonds_cut_in_separation_per_nm2": 33.3, "shortest_distances_A": {"bicrystal": {"Ag–Ag": 2.7}, "bulk": {"Ag–Ag": 2.9}}, "roomiest_hole's_radius_A": {"bicrystal": 2.06, "bulk": 2.05}}, "r²SCAN_sites": {"about": "The 12 most disturbed of the boundary's unlike sites, and then the bulk's.", "columns": ["element", "height_over_the_boundary_A", "in_each_repeat", "bonds", "shortest_bond_A", "mean_bond_A", "voronoi_volume_A3", "bader_charge_e"], "rows": [["Ag", -1.32, 1, 10, 2.7, 2.87, 18.1, 0.0], ["Ag", 1.34, 1, 10, 2.7, 2.87, 18.1, 0.0], ["Ag", 1.29, 1, 11, 2.72, 2.91, 17.9, 0.0], ["Ag", -1.26, 1, 11, 2.73, 2.91, 17.9, 0.0], ["Ag", 1.24, 1, 12, 2.81, 2.94, 17.7, 0.0], ["Ag", -1.21, 1, 12, 2.82, 2.93, 17.7, -0.01], ["Ag", 1.23, 1, 12, 2.78, 2.93, 17.7, 0.0], ["Ag", -1.23, 1, 12, 2.75, 2.94, 17.8, 0.0], ["Ag", -1.27, 1, 12, 2.72, 2.96, 17.9, 0.0], ["Ag", 1.26, 1, 11, 2.75, 2.9, 17.8, 0.0], ["Ag", -1.23, 1, 11, 2.78, 2.9, 17.7, 0.0], ["Ag", 1.27, 1, 12, 2.73, 2.95, 17.9, 0.0], ["Ag", "bulk", null, 12, 2.9, 2.9, 17.3, 0.0]]}, "r²SCAN_other_forms": [{"repeat_in_coincidence_cells": 1, "boundary_energy_J_m2": 0.211, "excess_volume_A3_per_A2": 0.15}, {"repeat_in_coincidence_cells": 1, "boundary_energy_J_m2": 0.224, "excess_volume_A3_per_A2": 0.16}], "r²SCAN_structure": {"about": "The relaxed bicrystal, in Cartesian Å. One boundary lies at z = 15.56, and the other at about -1.", "cell": [[7.68, 0.0, 0.0], [3.84, 6.651, 0.0], [-1.232, 0.597, 31.116]], "atoms": ["Ag 4.13 5.20 0.02", "Ag 7.38 1.42 0.04", "Ag 6.92 4.27 0.06", "Ag 9.57 3.31 0.07", "Ag 4.61 2.42 0.10", "Ag 9.08 6.24 0.10", "Ag 2.46 0.44 0.16", "Ag 10.15 4.91 2.43", "Ag 5.22 3.98 2.44", "Ag 7.95 3.00 2.45", "Ag 0.80 0.16 2.45", "Ag 5.75 1.13 2.46", "Ag 3.01 2.07 2.47", "Ag 7.42 5.85 2.47", "Ag 10.69 6.49 4.82", "Ag 6.31 2.70 4.82", "Ag 3.57 3.65 4.82", "Ag 8.51 4.59 4.82", "Ag 5.76 5.55 4.82", "Ag 1.37 1.74 4.83", "Ag 4.11 0.80 4.83", "Ag 6.86 4.27 7.19", "Ag 9.05 6.17 7.19", "Ag 4.12 5.23 7.20", "Ag 7.40 1.42 7.20", "Ag 1.92 3.33 7.20", "Ag 2.47 0.48 7.20", "Ag 4.66 2.38 7.20", "Ag 7.41 5.86 9.56", "Ag 2.47 4.91 9.57", "Ag 5.76 1.10 9.57", "Ag 7.95 3.00 9.57", "Ag 3.01 2.06 9.57", "Ag 4.67 6.81 9.57", "Ag 5.21 3.95 9.57", "Ag 8.51 4.59 11.92", "Ag 4.10 0.80 11.92", "Ag 5.77 5.53 11.93", "Ag 10.72 6.49 11.94", "Ag 3.57 3.65 11.95", "Ag 6.30 2.67 11.95", "Ag 1.37 1.74 11.96", "Ag 9.06 6.22 14.23", "Ag 2.44 0.42 14.29", "Ag 6.91 4.24 14.29", "Ag 1.95 3.34 14.33", "Ag 4.60 2.38 14.33", "Ag 4.14 5.23 14.35", "Ag 7.39 1.45 14.37", "Ag 3.49 3.92 16.77", "Ag 8.38 2.99 16.79", "Ag 4.06 6.78 16.80", "Ag 5.73 2.01 16.82", "Ag 6.20 4.95 16.83", "Ag 2.99 1.14 16.85", "Ag 8.97 5.80 16.90", "Ag 5.13 3.62 19.18", "Ag 2.39 2.69 19.18", "Ag 7.34 1.72 19.19", "Ag 2.96 5.52 19.20", "Ag 5.69 6.48 19.20", "Ag 7.87 4.56 19.21", "Ag 4.60 0.78 19.22", "Ag 1.30 1.41 21.56", "Ag 4.04 2.36 21.56", "Ag 4.60 5.21 21.57", "Ag 6.78 3.30 21.57", "Ag 1.85 4.26 21.57", "Ag 6.24 0.46 21.57", "Ag 7.34 6.16 21.58", "Ag 2.95 1.09 23.93", "Ag 4.05 6.79 23.94", "Ag 0.76 2.99 23.94", "Ag 3.50 3.95 23.94", "Ag 5.69 2.04 23.94", "Ag 6.25 4.89 23.94", "Ag 8.98 5.84 23.95", "Ag 5.69 6.47 26.29", "Ag 2.42 2.68 26.30", "Ag 4.59 0.76 26.31", "Ag 7.32 1.73 26.31", "Ag 2.95 5.53 26.32", "Ag 7.90 4.56 26.33", "Ag 5.15 3.63 26.33", "Ag 1.32 1.45 28.61", "Ag 7.30 6.11 28.66", "Ag 4.09 2.30 28.68", "Ag 4.56 5.24 28.69", "Ag 10.07 7.12 28.71", "Ag 1.91 4.26 28.72", "Ag 6.80 3.33 28.74"]}, "notes_on_the_results": {"doubts": ["So small an energy is sensitive to the k-points. "]}, "run_times": ["search for the boundary's low forms, on the learned potential NEP89 (in LAMMPS) and the learned potential PET-MAD, 2 runs: 402 to 517 s each on 16 vCPUs (AMD EPYC).", "r²SCAN relaxation of the bulk, in our DFT code (1 atoms): 17 s on 16 vCPUs (AMD EPYC).", "r²SCAN relaxation of one form of the boundary, with single points of it and of the perfect crystal, in our DFT code, 4 runs (84 to 91 atoms): 566 to 1,358 s each on 16 vCPUs (AMD EPYC, Intel Xeon, Intel Xeon 6975P-C).", "r²SCAN single points of the bicrystal and the perfect crystal, in our DFT code, in which at least one calculation stopped for want of memory: 1,088 s on 16 vCPUs (Intel Xeon).", "r²SCAN single points of the bicrystal and the perfect crystal, in our DFT code, 3 runs (84 to 91 atoms): 68 to 107 s each on one H100.", "search for the weakest cut, on the learned potential PET-MAD (91 atoms): 65 s on 16 vCPUs (AMD EPYC).", "r²SCAN relaxation and single point of the cleaved cell, in our DFT code (91 atoms): 43 s on one H100.", "PBEsol relaxation of the bulk, in our DFT code (1 atoms): 20 s on 16 vCPUs (AMD EPYC).", "PBEsol single points of the bicrystal and the perfect crystal, in our DFT code (91 atoms): 41 s on one H100.", "PBEsol single point of the cleaved cell, in our DFT code (91 atoms): 31 s on one H100.", "RPBE relaxation of the bulk, in our DFT code (1 atoms): 13 s on 16 vCPUs (AMD EPYC).", "RPBE single points of the bicrystal and the perfect crystal, in our DFT code (91 atoms): 53 s on one H100.", "RPBE single point of the cleaved cell, in our DFT code (91 atoms): 32 s on one H100.", "search for the perfect crystal's weakest flat cut, on the learned potential PET-MAD (6 atoms): 16 s on 8 vCPUs (Intel Xeon).", "r²SCAN relaxation and single point of the cleaved cell, in our DFT code (6 atoms): 105 s on 8 vCPUs (Intel Xeon)."]}